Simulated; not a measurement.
{"molecule": "PH2Ph", "what": "How phenylphosphine ionises, takes up an electron and breaks into ions, in the gas", "formula": "C6H7P", "ligands": {"Ph": "phenyl"}, "about": "Each species is calculated as one molecule in vacuum, in its lowest form found. Molecules are chosen to fill series, and some have never been made.", "series": ["The ions of MH2Ph, in the gas", "The ions of PPhX2, in the gas", "The ions of PH2X, in the gas", "Ions by the loss of H from MH2Ph, in the gas", "Ions by the loss of X from PPhX2, in the gas", "Ions by the loss of H from PH2X, in the gas", "Ions by the loss of Ph from MH2Ph, in the gas", "Ions by the loss of Ph from PPhX2, in the gas", "Ions by the loss of X from PH2X, in the gas"], "method": {"program": "PySCF 2.15.1, with density fitting. Our own code converges most of its orbitals, by direct minimisation, moves the atoms, and does some of its sums in a faster order.", "structures": "Relaxed in ωB97X-D3(BJ) and def2-TZVP (def2-SVP on C and H past 12 atoms), with core potentials beyond Kr, and with diffuse s and p functions for an anion. Differences of its forces gave the harmonic vibrations. Hirshfeld's charges and spins rest on spherical, spin-restricted Hartree–Fock atoms in their ground configurations, with fractional fillings.", "search": "A neutral's shapes, conformers and spins were searched with the learned potential OrbMol-v2, and then with DFT. Each ion was relaxed in its likely spins, first in def2-SVP, from the neutral's structure, from forms that the potential proposed and, with up to 8 atoms, from stretched and bent ones. It's the lowest form that any start reached, even if its bonds changed. Other isomers weren't searched for, and may lie lower.", "energies": "Differences of single points on those structures, with all electrons and scalar relativity (X2C), in x2c-TZVPPall with diffuse s, p and d functions (on H, x2c-TZVPall with a diffuse s). Each electronic state is the lowest found in ωB97X-D3(BJ), and the other methods start from it. Open shells are unrestricted, and so is a singlet where that was found to lower it. The main method is ωB97M-V, whose VV10 term is added after convergence, and B2GP-PLYP is a double hybrid. Each species has the spin that is lowest in ωB97M-V, unless all three other functionals put another lower. PBE0, and r²SCAN more so, tend to spread a hole or an extra electron too widely, which makes such ions too stable. An anion counts only if it holds its electron, in ωB97M-V and at its own structure, since the energy of one that doesn't depends on the basis.", "CCSD(T)": "On BHandHLYP's determinant of the same state, in x2c-QZVPPall with diffuse s to f functions (on H, x2c-TZVPPall with diffuse s and p). The empty orbitals are cut to the natural ones with fillings over about 10⁻⁴, and MP2 adds the rest. The valence is correlated, with the outer core of groups 1 to 12 and the filled d shell of groups 13 and 14. It isn't extrapolated to a complete basis.", "shared_terms": "Every method's value includes the same spin–orbit shift, from two-component X2C with Boettger's screening, in a split-valence basis, with 30% exact and 70% non-collinear Slater exchange, whose spin part is scaled where a transition metal's spin would otherwise change. In tests that scaling itself lowered a state by up to 0.14 eV (2% of an ionisation energy), and which states had it isn't recorded. The shift can also miss much of a degenerate level's lowering, which matters most in small radicals of heavy metals. Adiabatic values and thresholds are for 0 K, with the same unscaled zero-point energies. Vertical ones have none. An affinity is positive where the anion lies below the neutral.", "neutrals_whose_search_was_refined_in_PBE0-D3(BJ)_in_dft": ["PH2Ph", "PH2", "Ph"]}, "checks_against_measurements": ["On 58 measured vertical ionisation energies of main-group molecules (all closed-shell, and mostly halides, hydrides and organics), ωB97M-V is off by a mean of 0.14 eV (1.3%), which passes the limit of 3% that was set beforehand, as do its trends. It had no case like this one, so this counts as unchecked.", "On 34 measured adiabatic ionisation energies of main-group molecules (mostly small hydrides, halides and alkyls, and none of Ga, In, Sn or Zn), ωB97M-V is off by a mean of 0.16 eV (1.6%), which passes the limit of 3% that was set beforehand, as do its trends. It had no case like this one, so this counts as unchecked.", "On 16 measured thresholds of dissociative ionisation (of halomethanes, three hydrides and three carbonyls), ωB97M-V is off by a mean of 0.25 eV (2.1%), which passes the limit of 3% that was set beforehand, as do its trends. It had no case like this one, so this counts as unchecked.", "Vertical affinities and the other thresholds have no check of their own."], "check_of_the_search": "120 of these molecules, of up to 25 atoms, were drawn at random and calculated again from other starts, with twice the search. Of 63 main-group ones, 59 kept their ionisation energies and adiabatic affinity within 0.05 eV (about 0.5% of an ionisation energy), and in 1 a value changed by over 0.2 eV or only one search found the ion. Of 57 with a transition metal, 54 kept their ionisation energies and adiabatic affinity within 0.05 eV (about 0.5% of an ionisation energy), and in none a value changed by over 0.2 eV or only one search found the ion.", "check_in_a_second_code": "Psi4 1.11 repeated ωB97M-V's single points for 56 small molecules drawn at random, from its own first guess and with no search for the electronic state. Of 99 adiabatic ionisation energies and affinities, 88 agree within 0.02 eV (about 0.2% of an ionisation energy, or 1% of an affinity), and 9 differ by over 0.1 eV. In 8 of those Psi4's total energies are the higher, as they would be if it stopped in a higher state. The median difference is 0.3 meV. ", "ionisation": {"vertical_ionisation_energy": {"eV": {"ωB97M-V": 9.22, "PBE0-D3(BJ)": 9.07, "r²SCAN-D4": 8.94, "B2GP-PLYP-D3(BJ)": 9.29, "CCSD(T)": 9.37}, "agreement": "They agree on its sign, and span 0.43 eV (5% of ωB97M-V's).", "of_which_eV": {"spin–orbit": 0.0}}, "adiabatic_ionisation_energy": {"eV": {"ωB97M-V": 8.33, "PBE0-D3(BJ)": 8.12, "r²SCAN-D4": 8.04, "B2GP-PLYP-D3(BJ)": 8.25, "CCSD(T)": 8.38}, "agreement": "They agree on its sign, and span 0.34 eV (4% of ωB97M-V's).", "of_which_eV": {"zero-point": 0.0, "spin–orbit": 0.0}}, "the_ion's_relaxation_from_the_neutral's_structure_in_ωB97M-V_eV": -0.89, "the_orbital_that_is_emptied_in_ωB97M-V": {"percent_on": {"C 2p": 90, "H 1s": 5}, "rms_radius_Å": 2.0, "without_that_electron_it_is_a": "doublet"}}, "attachment": {"notes": ["At the neutral's structure, PH2Ph⁻ isn't bound in these calculations, so no vertical affinity is given.", "No form of PH2Ph⁻ was found that holds its electron and lies less than 1 eV above PH2Ph, in ωB97X-D3(BJ) and without zero-point energy."]}, "breaking": {"a_threshold_is": "The least energy that an electron has to bring, for two parts at rest in their lowest forms. An ion can appear later than that, since no barrier or rate of breaking is calculated, and attachment happens only at the molecule's resonances, which aren't calculated either. A negative threshold means that the step gives out energy. To break a bond into neutrals or an ion pair, an electron usually has to excite the molecule first, which can take several eV more than the energy given. Only the breaks that are listed were calculated, and another, such as one within a ligand or the loss of H2 or HX, may need less.", "breaks": [{"parts": [{"species": "PHPh", "name": "hydrido(phenyl)phosphorus", "spins": {"PHPh": "doublet"}, "notes": ["Its ions weren't calculated here."]}, {"species": "H", "name": "hydrogen atom", "spins": {"H": "doublet", "H⁺": "singlet", "H⁻": "singlet"}, "in_ωB97M-V_eV": {"adiabatic ionisation energy": 13.45, "adiabatic electron affinity": 0.76}}], "thresholds": [{"bond dissociation energy at 0 K": "PH2Ph → PHPh + H", "eV": {"ωB97M-V": 3.26, "PBE0-D3(BJ)": 3.09, "r²SCAN-D4": 3.06, "B2GP-PLYP-D3(BJ)": 3.23, "CCSD(T)": 3.25}, "agreement": "They agree on its sign, and span 0.20 eV (6% of ωB97M-V's).", "of_which_eV": {"zero-point": -0.26, "spin–orbit": 0.0}}, {"dissociative ionisation": "e⁻ + PH2Ph → PHPh + H⁺ + 2 e⁻", "eV": {"ωB97M-V": 16.72, "PBE0-D3(BJ)": 16.73, "r²SCAN-D4": 16.67, "B2GP-PLYP-D3(BJ)": 16.81, "CCSD(T)": 16.85}, "agreement": "They agree on its sign, and span 0.18 eV (1% of ωB97M-V's).", "of_which_eV": {"zero-point": -0.26, "spin–orbit": 0.0}, "dissociation_energy_of_PH2Ph⁺_into_these_in_ωB97M-V_eV": 8.39}, {"dissociative attachment": "e⁻ + PH2Ph → PHPh + H⁻", "eV": {"ωB97M-V": 2.5, "PBE0-D3(BJ)": 2.51, "r²SCAN-D4": 2.39, "B2GP-PLYP-D3(BJ)": 2.72, "CCSD(T)": 2.53}, "agreement": "They agree on its sign, and span 0.33 eV (13% of ωB97M-V's).", "of_which_eV": {"zero-point": -0.26, "spin–orbit": 0.0}}]}, {"parts": [{"species": "PH2", "name": "phosphorus dihydride", "spins": {"PH2": "doublet", "PH2⁺": "singlet", "PH2⁻": "singlet"}, "in_ωB97M-V_eV": {"adiabatic ionisation energy": 9.68, "adiabatic electron affinity": 1.23}}, {"species": "Ph", "name": "phenyl radical", "spins": {"Ph": "doublet", "Ph⁺": "singlet", "Ph⁻": "singlet"}, "in_ωB97M-V_eV": {"adiabatic ionisation energy": 8.08, "adiabatic electron affinity": 1.12}}], "thresholds": [{"bond dissociation energy at 0 K": "PH2Ph → PH2 + Ph", "eV": {"ωB97M-V": 3.54, "PBE0-D3(BJ)": 3.41, "r²SCAN-D4": 3.2, "B2GP-PLYP-D3(BJ)": 3.5, "CCSD(T)": 3.5}, "agreement": "They agree on its sign, and span 0.34 eV (10% of ωB97M-V's).", "of_which_eV": {"zero-point": -0.21, "spin–orbit": 0.0}}, {"dissociative ionisation": "e⁻ + PH2Ph → PH2⁺ + Ph + 2 e⁻", "eV": {"ωB97M-V": 13.22, "PBE0-D3(BJ)": 13.4, "r²SCAN-D4": 13.36, "B2GP-PLYP-D3(BJ)": 13.29, "CCSD(T)": 13.29}, "agreement": "They agree on its sign, and span 0.18 eV (1% of ωB97M-V's).", "of_which_eV": {"zero-point": -0.21, "spin–orbit": 0.0}, "dissociation_energy_of_PH2Ph⁺_into_these_in_ωB97M-V_eV": 4.89}, {"dissociative ionisation": "e⁻ + PH2Ph → PH2 + Ph⁺ + 2 e⁻", "eV": {"ωB97M-V": 11.62, "PBE0-D3(BJ)": 11.66, "r²SCAN-D4": 11.44, "B2GP-PLYP-D3(BJ)": 11.66, "CCSD(T)": 11.74}, "agreement": "They agree on its sign, and span 0.30 eV (3% of ωB97M-V's).", "of_which_eV": {"zero-point": -0.27, "spin–orbit": 0.0}, "dissociation_energy_of_PH2Ph⁺_into_these_in_ωB97M-V_eV": 3.29}, {"dissociative attachment": "e⁻ + PH2Ph → PH2⁻ + Ph", "eV": {"ωB97M-V": 2.31, "PBE0-D3(BJ)": 2.27, "r²SCAN-D4": 2.07, "B2GP-PLYP-D3(BJ)": 2.39, "CCSD(T)": 2.29}, "agreement": "They agree on its sign, and span 0.32 eV (14% of ωB97M-V's).", "of_which_eV": {"zero-point": -0.23, "spin–orbit": 0.0}}, {"dissociative attachment": "e⁻ + PH2Ph → PH2 + Ph⁻", "eV": {"ωB97M-V": 2.42, "PBE0-D3(BJ)": 2.49, "r²SCAN-D4": 2.34, "B2GP-PLYP-D3(BJ)": 2.44, "CCSD(T)": 2.39}, "agreement": "They agree on its sign, and span 0.15 eV (6% of ωB97M-V's).", "of_which_eV": {"zero-point": -0.28, "spin–orbit": 0.0}}, {"ion pair": "e⁻ + PH2Ph → PH2⁻ + Ph⁺ + e⁻", "eV": {"ωB97M-V": 10.39, "PBE0-D3(BJ)": 10.51, "r²SCAN-D4": 10.31, "B2GP-PLYP-D3(BJ)": 10.55, "CCSD(T)": 10.52}, "agreement": "They agree on its sign, and span 0.24 eV (2% of ωB97M-V's).", "of_which_eV": {"zero-point": -0.28, "spin–orbit": 0.0}}]}], "notes": ["Some or all of the channels that give an ion of PHPh are missing here, and they may need much less than those given."]}, "structures": [{"species": "PH2Ph", "spin": "singlet", "in_ωB97X-D3(BJ)": {"parts": [{"part": "P", "count": 1, "Hirshfeld_charge_e": 0.06}, {"part": "H", "count": 2, "distances_Å": {"P–H": 1.42}, "Hirshfeld_charge_e": -0.01}, {"part": "Ph", "count": 1, "distances_Å": {"P–C": 1.835}, "Hirshfeld_charge_e": -0.04}], "angles_degrees": {"C–P–H": [98], "H–P–H": [93]}, "zero_point_energy_eV": 2.983, "atoms_Å": "P 0.000 0.000 0.000; H -0.933 0.326 -1.020; H 0.246 1.358 0.330; C -1.089 -1.614 1.986; C -1.973 -1.962 3.012; C -2.972 -1.071 3.402; C -3.088 0.168 2.763; C -2.208 0.511 1.739; C -1.198 -0.377 1.338; H -0.303 -2.312 1.683; H -1.877 -2.931 3.509; H -3.664 -1.339 4.206; H -3.871 0.869 3.067; H -2.303 1.481 1.242"}}, {"species": "PH2Ph⁺", "spin": "doublet", "⟨S²⟩_in_ωB97M-V": 0.77, "starts_relaxed": {"by the learned potential": 22, "by DFT": 2}, "in_ωB97X-D3(BJ)": {"parts": [{"part": "P", "count": 1, "Hirshfeld_charge_e": 0.41, "Hirshfeld_spin": 0.55}, {"part": "H", "count": 2, "distances_Å": {"P–H": 1.405}, "Hirshfeld_charge_e": 0.08, "Hirshfeld_spin": 0.04}, {"part": "Ph", "count": 1, "distances_Å": {"P–C": 1.734}, "Hirshfeld_charge_e": 0.44, "Hirshfeld_spin": 0.38}], "angles_degrees": {"C–P–H": [111], "H–P–H": [109]}, "zero_point_energy_eV": 2.981, "atoms_Å": "P 0.000 0.000 0.000; H 0.363 -1.042 -0.870; H -0.537 1.057 -0.754; C -1.082 -1.901 1.640; C -1.971 -2.324 2.612; C -2.894 -1.415 3.159; C -2.935 -0.074 2.736; C -2.054 0.368 1.766; C -1.136 -0.553 1.187; H -0.356 -2.599 1.214; H -1.954 -3.361 2.955; H -3.589 -1.756 3.931; H -3.659 0.616 3.175; H -2.075 1.411 1.436"}}], "run_times": ["ωB97X-D3(BJ) relaxations of a neutral species, with its vibrations, and its single points in four functionals and with spin–orbit coupling, and its ions at that structure, its Hartree–Fock orbitals and its dipole in small fields, in PySCF (14 atoms): 276 s on 8 vCPUs (AMD EPYC).", "CCSD(T) in a quadruple-zeta basis, in PySCF, 4 runs (13 to 14 atoms): 258 to 1,782 s each on 16 vCPUs (AMD EPYC, Intel Xeon).", "search over the ions' shapes, conformers and spins, with the learned potential OrbMol-v2, 3 runs (3 to 14 atoms): 16 to 56 s each on 4 vCPUs (AMD EPYC).", "ωB97X-D3(BJ) relaxations of a cation, with its vibrations, and its single points in four functionals and with spin–orbit coupling, in PySCF (14 atoms): 322 s on 8 vCPUs (AMD EPYC).", "ωB97X-D3(BJ) relaxations of an anion, in PySCF (14 atoms): 117 s on 8 vCPUs (AMD EPYC).", "search over shapes, conformers and spins, with the learned potential OrbMol-v2 (13 atoms): 25 s on 4 vCPUs (AMD EPYC).", "ωB97X-D3(BJ) relaxations of a neutral species, with its vibrations, and its single points in four functionals and with spin–orbit coupling, in PySCF (13 atoms): 353 s on 8 vCPUs (AMD EPYC).", "ωB97X-D3(BJ) relaxations of a neutral species, with its vibrations, and its single points in four functionals and with spin–orbit coupling, and its ions at that structure, its Hartree–Fock orbitals and its dipole in small fields, in PySCF, 3 runs (1 to 11 atoms): 6 to 1,164 s each on 4 vCPUs (AMD EPYC).", "CCSD(T) in a quadruple-zeta basis, in PySCF, 6 runs (1 to 3 atoms): 4 to 12 s each on 4 vCPUs (AMD EPYC).", "ωB97X-D3(BJ) relaxations of a cation, with its vibrations, and its single points in four functionals and with spin–orbit coupling, in PySCF, 3 runs (1 to 11 atoms): 4 to 620 s each on 4 vCPUs (AMD EPYC).", "ωB97X-D3(BJ) relaxations of an anion, with its vibrations, and its single points in four functionals and with spin–orbit coupling, in PySCF, 3 runs (1 to 11 atoms): 4 to 691 s each on 4 vCPUs (AMD EPYC, Intel Xeon).", "CCSD(T) in a quadruple-zeta basis, in PySCF, 6 runs (11 atoms): 66 to 572 s each on 8 vCPUs (AMD EPYC)."]}